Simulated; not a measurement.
{"formula": "ScMgPdGa", "space_group": "F-43m", "property": "orbital make-up of the electronic states", "method": {"name": "r²SCAN, with Löwdin's projections of the states", "program": "our DFT code", "known_error": "In our tests on 61 crystals, our DFT code and VASP agreed within 0.05 eV on a centre and 1 point on a share nine times in ten, but another choice of orbitals often changes a share by 10 to 60% of itself, and typically moves a centre by 0.1 eV, or by 0.3 for an early metal's d and 0.7 for a metal's p."}, "notes": ["Our DFT code projects the states on free atoms' orbitals, made orthogonal by Löwdin's method, and our own script averages over energy, so counts and shares are approximate.", "A shell's centre is the mean energy of the middle 80% of its filled states, over all its element's atoms, and its marks are the means around their 10% and 90% points. Its count includes its share of the bonds, so a formally empty shell has one too.", "Energies are from the Fermi level, and states are counted down to −12 eV, or −17 for Sc 3d, Ga 4s and Ga 4p. A shell may have gaps between its marks, so its centre is a mean and needn't be a level. Weight in a distant band can pull a mark far out, and the centre too.", "Densities of states are of both spins, and are converged to about 5%, except beside narrow peaks and in dips. Those at the Fermi level are averaged over about 0.1 eV, so beside a steep edge they take in its tail.", "The rest of the states lies in shells that aren't named, such as most elements' outer s, or in no orbital, as between the atoms. Most metals' empty p shells aren't projected on, so their neighbours' counts and shares take in part of that weight.", "The d shell of Sc is wide enough to take in part of the neighbours' states, so its weight in the filled states and at the Fermi level can be too high."], "structure": {"cell": {"a": 6.53}, "sites": [["Sc", "4a", 0, 0, 0], ["Mg", "4b", 0.5, 0.5, 0.5], ["Pd", "4c", 0.25, 0.25, 0.25], ["Ga", "4d", 0.75, 0.75, 0.75]], "relaxed_in": "r²SCAN", "starting_structure": "a calculated one from the Alexandria database"}, "values": {"filled_shells": {"Sc 3d": {"electrons_per_atom": 2.0, "centre_eV": -1.98, "lower_mark_eV": -5.0, "upper_mark_eV": -0.2}, "Pd 4d": {"electrons_per_atom": 9.4, "centre_eV": -3.26, "lower_mark_eV": -4.1, "upper_mark_eV": -2.1}, "Ga 4s": {"electrons_per_atom": 1.4, "centre_eV": -6.47, "lower_mark_eV": -8.0, "upper_mark_eV": -2.0}, "Ga 4p": {"electrons_per_atom": 2.9, "centre_eV": -2.51, "lower_mark_eV": -4.8, "upper_mark_eV": -0.5}}, "states_at_the_fermi_level_per_eV_per_atom": 0.51, "mean_states_per_eV_per_atom_in_ranges_from_the_fermi_level": {"−1.5 to 0 eV": 0.51, "−0.3 to 0 eV": 0.49, "0 to 0.3 eV": 0.41, "0 to 1.5 eV": 0.36}, "shares_at_the_fermi_level_percent": {"Sc 3d": 46, "Ga 4p": 24, "Pd 4d": 14, "Ga 4s": 2, "the rest": 15}, "states_at_the_fermi_level_per_eV_per_atom_of_its_element": {"Sc 3d": 0.93, "Pd 4d": 0.28, "Ga 4s": 0.031, "Ga 4p": 0.49}}, "ground_state": {"method": "r²SCAN", "program": "our DFT code", "energy_above_hull_meV_per_atom": 45, "magnetic_order": "none"}, "notes_on_the_results": {"notes": ["Within 1.5 eV of the Fermi level the density of states, per eV and atom and averaged over about 0.1 eV, is highest (0.58) at −1.10 eV. Within 1.5 eV of the Fermi level it is lowest (0.24) at +1.15 eV."]}, "run_times": {"this_property": ["Our DFT code, r²SCAN single point with density of states (4 atoms, 10×10×10 k-mesh, 17×17×17 k-mesh for the density of states): 17 s on 4 vCPUs (AMD EPYC)."]}}